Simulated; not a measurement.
{"material": "amorphous SiO₂/largely crystalline HfO₂ with an oxide layer of 75% Ra and 25% Ta", "family": "dipole layers between amorphous silica and largely crystalline hafnia", "design": {"dopant": "Ra", "codopant": "Ta", "share": 25}, "added_cations_1e14_per_cm2": {"Ra": 5.44, "Ta": 1.81}, "method": "Learned potentials made this structure. NEP89 quenched the two films, and PET-MAD relaxed them, and then, with every mass set to 25 u, melted the middle of the stack at 5000 K, held it at 3200 K for 4.5 ps, cooled it to 1400 K in 9 ps and then to 100 K, and relaxed it. r²SCAN at 500 eV (PAW, Γ point, dipole correction) then relaxed it for up to 12 steps, towards 0.12 eV/Å. Atoms tagged 0 stayed where the potentials put them, and those tagged 2 moved as one body. The undoped stacks' and crystalline oxides' values were calculated beforehand in the DFT code, with the same PAW files. A threshold shift is the vacuum step of a blank, which is the same stack with a layer of HfO₂, less this stack's.", "check_against_measurements": "This method missed its check: for six elements, differences between mean shifts were 0.32 V off, where 0.25 was allowed and predicting no change gives 0.44. That supports a large change's direction, and not its size. The other quantities are unchecked. No measured shift was compared for Ra.", "limits": "There is no silicon channel, gate metal or fixed charge, and the layer was put at the interface by hand. The potentials have no explicit long-range electrostatics. PET-MAD's energies favour large dipoles more than r²SCAN's do, so it probably exaggerates differences between layers. The slab's free faces can set its gap. The melt's height is fixed by an assumed volume for each oxide, which the added thickness mostly repeats.", "note": "This is one small glass. Its step scatters from glass to glass by 0.6 to 1.2 V, depending on the layer, so only the mean of many is a prediction. A state's shares are as the DFT code divides it among the atoms, and another division would give other shares.", "zero_of_the_shifts": "The blank only adds HfO₂ to HfO₂, which should shift nothing, yet its vacuum step lies 0.26 ± 0.05 V from that of the stack with no layer, for an unknown cause. So the zero of these shifts is unsure by about that much, and those from the blank were mostly more negative than the measured ones.", "threshold_shift_of_all_cells_V": {"mean": -0.951, "standard_error": 0.089, "cells": 128, "mean_from_the_stack_with_no_layer": -0.686}, "r2SCAN": {"vacuum_step_hafnia_less_silica_eV": -2.192, "slab_gap_eV": 3.38, "highest_filled_state_shares": {"O": 0.89, "Si": 0.04, "Hf": 0.0, "Ra": 0.06, "Ta": 0.01}, "lowest_empty_state_shares": {"O": 0.43, "Si": 0.0, "Hf": 0.57, "Ra": 0.0, "Ta": 0.0}, "threshold_shift_V": -0.193, "largest_force_left_eV_per_angstrom": 1.68, "dopants": {"Ra": {"effective_coordination_number": 5.82, "oxygen_bond_angstrom": 2.799, "share_of_its_oxygens_on_Si": 0.36, "share_of_its_oxygens_on_Hf": 0.54}, "Ta": {"effective_coordination_number": 4.37, "oxygen_bond_angstrom": 1.897, "share_of_its_oxygens_on_Si": 0.3, "share_of_its_oxygens_on_Hf": 0.4}}, "Si_O_Si_bridges": 45, "oxygens_on_one_Si": 6, "O_O_bonds": 0}, "structure_from_the_learned_potentials": {"cell_angstrom": [10.5, 10.5, 30.0], "elements": "O Si Si Si O O O Si O O O Si Si O Si O Si Si Si O Si O O Si O O O Si Si O O O O O Si O O Si O O Si O O O O Si O O Si O O O O Si O Si O O O Si Si O O Si O O O O O O O O Hf O O Hf O O O O Hf O O Hf Hf O Hf O O O Hf O Hf O O O O O Hf O Hf O O O Hf O O Hf O O Hf Hf O O Hf O O O O Hf Hf O O O O Hf O Hf O O Hf O O O Hf O O O Hf O Hf O O Hf O Ra Ra O O O O O Ta O Ra O O O Ra Ra O Ra Ta", "tags": "1110001111100100011011100101100111000101100000110010101100000111001000012121221112122112221111122121211122121111212222112211112222121122222211211111111111111111111", "positions_angstrom": [[2.582, 3.009, 11.79], [3.379, 4.31, 11.408], [6.375, 7.403, 9.22], [1.159, 3.825, 6.017], [6.919, 7.622, 6.033], [6.469, 1.469, 6.254], [10.126, 3.99, 9.877], [9.485, 2.652, 10.577], [9.906, 10.047, 12.649], [7.781, 0.016, 11.144], [0.949, 7.915, 11.867], [8.874, 3.632, 6.343], [10.361, 4.846, 8.518], [4.588, 4.596, 12.532], [3.841, 4.795, 5.821], [1.033, 4.197, 7.604], [7.846, 0.888, 6.932], [7.233, 1.025, 9.997], [4.674, 9.936, 9.942], [4.77, 3.497, 5.422], [7.303, 6.847, 12.005], [9.892, 1.252, 9.846], [4.697, 9.724, 13.833], [8.081, 8.376, 6.917], [1.217, 0.791, 8.254], [6.831, 6.484, 10.465], [1.856, 8.238, 7.435], [6.099, 8.81, 13.955], [0.385, 0.066, 9.388], [8.982, 2.022, 6.636], [10.392, 9.069, 8.886], [2.374, 5.635, 11.688], [5.493, 8.565, 9.901], [7.838, 5.602, 12.781], [2.26, 1.358, 7.151], [3.602, 4.779, 7.42], [3.718, 9.927, 8.644], [8.367, 9.593, 12.317], [2.317, 4.683, 5.229], [7.802, 2.513, 10.43], [3.514, 9.32, 12.806], [7.567, 8.204, 8.476], [1.594, 2.268, 6.002], [10.159, 4.002, 5.391], [4.715, 6.122, 5.499], [6.066, 3.047, 6.305], [1.136, 6.534, 14.046], [5.614, 0.774, 9.989], [0.318, 7.854, 7.91], [0.245, 6.421, 8.684], [1.219, 10.271, 10.746], [8.157, 9.908, 6.376], [2.024, 9.97, 13.171], [4.162, 3.597, 8.362], [9.639, 7.295, 19.326], [1.92, 6.854, 12.64], [7.372, 3.883, 5.781], [3.384, 2.216, 7.964], [7.768, 0.681, 8.517], [3.17, 9.232, 7.268], [5.41, 7.195, 6.509], [4.004, 4.148, 9.895], [8.421, 8.057, 11.864], [0.827, 9.506, 12.096], [5.585, 6.609, 8.024], [2.811, 0.039, 6.375], [3.852, 9.844, 11.337], [9.612, 7.793, 6.789], [8.996, 4.578, 7.665], [4.389, 8.449, 6.577], [5.712, 3.369, 7.877], [3.259, 7.726, 13.042], [4.298, 10.438, 24.343], [2.334, 6.913, 18.967], [5.77, 10.439, 22.958], [2.719, 10.403, 20.572], [3.006, 8.695, 24.715], [8.291, 6.937, 22.763], [5.343, 9.768, 18.099], [6.811, 6.916, 19.094], [0.656, 3.682, 20.432], [8.294, 3.438, 22.765], [7.771, 4.224, 18.54], [4.298, 3.438, 24.345], [6.882, 5.191, 23.249], [4.28, 8.738, 20.532], [9.401, 4.54, 17.24], [5.766, 6.939, 22.955], [0.199, 1.688, 24.766], [0.199, 8.689, 24.768], [2.389, 4.417, 17.407], [7.614, 0.161, 19.115], [7.91, 3.41, 20.517], [7.33, 8.787, 21.04], [9.496, 4.814, 20.648], [3.045, 10.439, 22.757], [5.446, 8.687, 24.771], [1.731, 8.58, 21.063], [9.55, 3.438, 24.346], [1.752, 5.235, 21.186], [1.632, 5.193, 23.244], [0.366, 3.692, 18.451], [9.333, 3.08, 16.04], [2.438, 2.583, 16.775], [1.636, 1.69, 23.242], [0.514, 6.942, 22.953], [5.721, 3.243, 19.747], [6.886, 1.688, 23.251], [4.41, 1.036, 20.342], [1.862, 1.778, 21.093], [5.818, 10.027, 19.952], [8.208, 6.83, 20.586], [5.77, 3.439, 22.958], [7.016, 5.197, 21.103], [1.634, 8.691, 23.241], [0.519, 10.44, 22.952], [0.197, 5.19, 24.768], [5.444, 5.19, 24.771], [9.592, 2.151, 20.423], [3.955, 3.172, 20.761], [9.548, 6.939, 24.345], [8.296, 10.432, 22.765], [0.871, 8.168, 17.004], [10.242, 9.958, 19.657], [2.224, 9.974, 18.72], [8.78, 0.273, 20.693], [3.043, 3.441, 22.761], [9.553, 10.436, 24.344], [8.257, 5.191, 24.719], [8.259, 1.691, 24.72], [0.836, 8.32, 19.053], [3.003, 5.195, 24.715], [8.957, 6.21, 16.136], [7.134, 1.587, 21.202], [6.884, 8.689, 23.248], [3.039, 6.948, 22.759], [0.518, 3.441, 22.953], [3.007, 1.692, 24.714], [4.295, 6.94, 24.344], [5.447, 1.688, 24.771], [3.23, 6.905, 20.714], [4.431, 5.301, 20.608], [8.257, 8.688, 24.721], [5.823, 5.174, 19.058], [4.338, 5.196, 17.782], [0.376, 1.162, 17.413], [7.856, 3.34, 13.59], [2.706, 3.531, 19.352], [3.133, 4.975, 15.445], [0.784, 5.458, 16.719], [9.684, 8.594, 15.102], [6.002, 4.203, 15.383], [0.07, 7.105, 15.579], [7.376, 9.807, 13.612], [7.877, 8.629, 17.177], [6.071, 8.309, 15.463], [4.114, 2.385, 14.509], [6.084, 7.653, 12.82], [4.982, 1.756, 17.01], [3.811, 7.924, 16.773], [9.859, 2.666, 12.126], [1.432, 2.238, 13.666], [4.466, 4.166, 14.42]]}, "structure_after_r2SCAN": {"cell_angstrom": [10.5, 10.5, 30.0], "elements": "O Si Si Si O O O Si O O O Si Si O Si O Si Si Si O Si O O Si O O O Si Si O O O O O Si O O Si O O Si O O O O Si O O Si O O O O Si O Si O O O Si Si O O Si O O O O O O O O Hf O O Hf O O O O Hf O O Hf Hf O Hf O O O Hf O Hf O O O O O Hf O Hf O O O Hf O O Hf O O Hf Hf O O Hf O O O O Hf Hf O O O O Hf O Hf O O Hf O O O Hf O O O Hf O Hf O O Hf O Ra Ra O O O O O Ta O Ra O O O Ra Ra O Ra Ta", "tags": "1110001111100100011011100101100111000101100000110010101100000111001000012121221112122112221111122121211122121111212222112211112222121122222211211111111111111111111", "positions_angstrom": [[2.792, 3.228, 12.394], [3.613, 4.297, 11.46], [6.408, 7.356, 9.202], [1.159, 3.825, 6.017], [6.919, 7.622, 6.033], [6.469, 1.469, 6.254], [10.142, 3.968, 9.854], [9.47, 2.634, 10.532], [9.97, 9.875, 12.692], [7.822, 0.078, 11.226], [1.038, 7.772, 11.818], [8.874, 3.632, 6.343], [10.361, 4.846, 8.518], [4.969, 4.344, 12.425], [3.841, 4.795, 5.821], [1.033, 4.197, 7.604], [7.846, 0.888, 6.932], [7.244, 0.995, 10.01], [4.68, 9.856, 9.95], [4.77, 3.497, 5.422], [7.566, 6.738, 11.779], [9.896, 1.228, 9.825], [4.876, 9.423, 13.738], [8.081, 8.376, 6.917], [1.217, 0.791, 8.254], [6.977, 6.338, 10.299], [1.856, 8.238, 7.435], [6.2, 8.405, 13.79], [0.398, 0.051, 9.394], [8.982, 2.022, 6.636], [10.392, 9.069, 8.886], [2.746, 5.706, 11.387], [5.505, 8.484, 9.912], [8.366, 5.624, 12.537], [2.26, 1.358, 7.151], [3.602, 4.779, 7.42], [3.718, 9.927, 8.644], [8.426, 9.494, 12.252], [2.317, 4.683, 5.229], [7.789, 2.507, 10.377], [3.557, 9.203, 12.817], [7.567, 8.204, 8.476], [1.594, 2.268, 6.002], [10.159, 4.002, 5.391], [4.715, 6.122, 5.499], [6.066, 3.047, 6.305], [1.305, 5.946, 13.734], [5.631, 0.688, 10.026], [0.318, 7.854, 7.91], [0.245, 6.421, 8.684], [1.212, 10.198, 10.753], [8.157, 9.908, 6.376], [2.051, 9.804, 13.18], [4.162, 3.597, 8.362], [9.67, 5.847, 18.884], [2.059, 6.68, 12.48], [7.372, 3.883, 5.781], [3.384, 2.216, 7.964], [7.768, 0.681, 8.517], [3.17, 9.232, 7.268], [5.41, 7.195, 6.509], [3.989, 3.911, 9.923], [8.498, 8.079, 11.527], [0.886, 9.358, 12.08], [5.585, 6.609, 8.024], [2.811, 0.039, 6.375], [3.834, 9.715, 11.327], [9.612, 7.793, 6.789], [8.996, 4.578, 7.665], [4.389, 8.449, 6.577], [5.712, 3.369, 7.877], [3.284, 7.6, 13.1], [4.344, 9.1, 23.979], [2.313, 5.548, 18.568], [5.816, 9.102, 22.594], [2.727, 9.064, 20.209], [3.051, 7.358, 24.351], [8.336, 5.6, 22.399], [5.227, 8.468, 17.791], [6.826, 5.637, 18.769], [0.7, 2.365, 20.077], [8.34, 2.101, 22.401], [7.846, 3.041, 18.221], [4.344, 2.101, 23.981], [6.928, 3.854, 22.885], [4.256, 7.406, 20.221], [9.468, 3.481, 16.907], [5.811, 5.602, 22.592], [0.245, 0.35, 24.402], [0.244, 7.352, 24.404], [2.374, 3.324, 17.142], [7.557, -1.117, 18.756], [7.966, 2.106, 20.115], [7.389, 7.466, 20.688], [9.531, 3.476, 20.379], [3.091, 9.102, 22.393], [5.492, 7.35, 24.407], [1.712, 7.236, 20.701], [9.596, 2.101, 23.982], [1.77, 3.946, 20.838], [1.678, 3.855, 22.88], [0.438, 2.663, 18.132], [9.434, 2.021, 15.733], [2.402, 1.524, 16.467], [1.681, 0.353, 22.878], [0.56, 5.604, 22.589], [5.772, 1.936, 19.339], [6.931, 0.351, 22.887], [4.408, -0.276, 20.024], [1.834, 0.412, 20.747], [5.76, 8.713, 19.561], [8.243, 5.494, 20.197], [5.816, 2.102, 22.594], [7.047, 3.878, 20.758], [1.68, 7.354, 22.877], [0.565, 9.103, 22.588], [0.243, 3.852, 24.404], [5.489, 3.852, 24.407], [9.617, 0.823, 19.896], [4.037, 1.828, 20.373], [9.594, 5.602, 23.981], [8.342, 9.095, 22.401], [0.803, 7.027, 16.651], [10.128, 8.548, 19.244], [2.152, 8.677, 18.396], [8.744, -1.061, 20.292], [3.089, 2.104, 22.397], [9.599, 9.099, 23.98], [8.302, 3.854, 24.355], [8.305, 0.354, 24.356], [0.823, 6.988, 18.668], [3.049, 3.857, 24.351], [8.927, 5.063, 15.679], [7.18, 0.305, 20.86], [6.93, 7.352, 22.884], [3.084, 5.611, 22.395], [0.564, 2.104, 22.589], [3.052, 0.354, 24.35], [4.341, 5.603, 23.98], [5.493, 0.351, 24.407], [3.222, 5.562, 20.325], [4.465, 3.994, 20.269], [8.302, 7.351, 24.357], [5.856, 3.884, 18.708], [4.369, 3.993, 17.479], [0.368, -0.027, 17.164], [7.706, 3.372, 13.343], [2.731, 2.235, 19.061], [3.048, 3.992, 15.199], [0.769, 4.347, 16.253], [9.611, 7.591, 14.798], [5.748, 3.12, 14.925], [0.011, 6.098, 15.169], [7.474, 9.453, 13.594], [7.871, 7.448, 16.929], [6.075, 7.736, 15.205], [3.835, 1.427, 14.052], [6.237, 7.365, 12.568], [5.006, 0.596, 16.258], [3.819, 6.661, 16.278], [9.835, 2.64, 12.062], [1.021, 1.95, 13.851], [4.197, 3.205, 13.947]]}, "run_times": ["melt and quench of 2 cells with the learned potential PET-MAD, 64 runs (163 atoms): 2,093 to 5,482 s each on 4 vCPUs (AMD EPYC, Intel Xeon).", "r²SCAN relaxation, 128 runs (163 atoms): 359 to 2,235 s each on 16 vCPUs (AMD EPYC, Intel Xeon).", "HSE06 single point, 4 runs (163 atoms): 521 to 1,198 s each on 16 vCPUs (AMD EPYC, Intel Xeon)."]}